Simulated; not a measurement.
{"molecule": "VCl3(NiPr2)", "what": "How trichloro(diisopropylamido)vanadium ionises, takes up an electron and breaks into ions, in the gas", "formula": "C6H14Cl3NV", "ligands": {"NiPr2": "diisopropylamido"}, "about": "Each species is calculated as one molecule in vacuum, in its lowest form found. Molecules are chosen to fill series, and some have never been made.", "series": ["The ions of MCl3(NiPr2), in the gas", "The ions of VCl3X, in the gas", "Ions by the loss of Cl from MCl3(NiPr2), in the gas", "Ions by the loss of Cl from VCl3X, in the gas", "Ions by the loss of NiPr2 from MCl3(NiPr2), in the gas", "Ions by the loss of X from VCl3X, in the gas"], "method": {"program": "PySCF 2.15.1, with density fitting. Our own code converges most of its orbitals, by direct minimisation, moves the atoms, and does some of its sums in a faster order.", "structures": "Relaxed in ωB97X-D3(BJ) and def2-TZVP (def2-SVP on C and H past 12 atoms), with core potentials beyond Kr, and with diffuse s and p functions for an anion. Differences of its forces gave the harmonic vibrations. Hirshfeld's charges and spins rest on spherical, spin-restricted Hartree–Fock atoms in their ground configurations, with fractional fillings.", "search": "A neutral's shapes, conformers and spins were searched with the learned potential OrbMol-v2, and then with DFT. Each ion was relaxed in its likely spins, first in def2-SVP, from the neutral's structure, from forms that the potential proposed and, with up to 8 atoms, from stretched and bent ones. NiPr2⁺ also started with a hydrogen moved on to the radical's N, O or S. An ion is given in the lowest form that any start reached, even if its bonds changed. Other isomers weren't searched for, and may lie lower.", "energies": "Differences of single points on those structures, with all electrons and scalar relativity (X2C), in x2c-TZVPPall with diffuse s, p and d functions (on H, x2c-TZVPall with a diffuse s). Each electronic state is the lowest found in ωB97X-D3(BJ), and the other methods start from it. Open shells are unrestricted, and so is a singlet where that was found to lower it. The main method is ωB97M-V, whose VV10 term is added after convergence, and B2GP-PLYP is a double hybrid. Each species has the spin that is lowest in ωB97M-V, unless all three other functionals put another lower. PBE0, and r²SCAN more so, tend to spread a hole or an extra electron too widely, which makes such ions too stable. An anion counts only if it holds its electron, in ωB97M-V and at its own structure, since the energy of one that doesn't depends on the basis.", "shared_terms": "Every method's value includes the same spin–orbit shift, from two-component X2C with Boettger's screening, in a split-valence basis, with 30% exact and 70% non-collinear Slater exchange, whose spin part is scaled where a transition metal's spin would otherwise change. In tests that scaling itself lowered a state by up to 0.14 eV (2% of an ionisation energy), and which states had it isn't recorded. The shift can also miss much of a degenerate level's lowering, which matters most in small radicals of heavy metals. Adiabatic values and thresholds are for 0 K, with the same unscaled zero-point energies. Vertical ones have none. An affinity is positive where the anion lies below the neutral.", "neutrals_whose_search_was_refined_in_PBE0-D3(BJ)_in_dft": ["VCl3(NiPr2)", "VCl3", "NiPr2"]}, "checks_against_measurements": ["On 24 measured vertical ionisation energies of transition metals' compounds (d⁰ and d¹⁰ halides and oxides, metallocenes and two carbonyls), ωB97M-V is off by a mean of 0.22 eV (2.3%), which passes the limit of 5% that was set beforehand, as do its trends. It had no case like this one, so this counts as unchecked.", "On 23 measured adiabatic ionisation energies of transition metals' compounds (small oxides, carbonyls, Cp compounds and three monofluorides), ωB97M-V is off by a mean of 0.22 eV (2.9%), which passes the limit of 5% that was set beforehand, as do its trends. It had no case like this one, so this counts as unchecked.", "On 36 measured adiabatic electron affinities of transition metals' compounds (mostly oxides and carbonyls, with only two halides), ωB97M-V is off by a mean of 0.20 eV (9.8%), which passes the limit of 12% that was set beforehand, as do its trends. It had no case like this one, so this counts as unchecked.", "On 14 measured vertical detachment energies (two thirds of them of metal halides' closed-shell anions), ωB97M-V is off by a mean of 0.13 eV (2.7%), but that is too few to judge. It gave no value for 1 more. Its mean signed error is -2.0%, and its largest is 0.22 eV. Its differences between related molecules are 17% off, and 5 of the 5 that are clearly not zero have the right sign. The other methods' mean errors are PBE0-D3(BJ) 11.1% on 14, r²SCAN-D4 15.0% on 14, B2GP-PLYP-D3(BJ) 5.4% on 14, CCSD(T) 1.2% on 14.", "On 16 measured thresholds of dissociative ionisation (of halomethanes, three hydrides and three carbonyls), ωB97M-V is off by a mean of 0.25 eV (2.1%), which passes the limit of 3% that was set beforehand, as do its trends. It had no case like this one, so this counts as unchecked.", "Vertical affinities and the other thresholds have no check of their own."], "check_of_the_search": "120 of these molecules, of up to 25 atoms, were drawn at random and calculated again from other starts, with twice the search. Of 63 main-group ones, 59 kept their ionisation energies and adiabatic affinity within 0.05 eV (about 0.5% of an ionisation energy), and in 1 a value changed by over 0.2 eV or only one search found the ion. Of 57 with a transition metal, 54 kept their ionisation energies and adiabatic affinity within 0.05 eV (about 0.5% of an ionisation energy), and in none a value changed by over 0.2 eV or only one search found the ion.", "check_in_a_second_code": "Psi4 1.11 repeated ωB97M-V's single points for 56 small molecules drawn at random, from its own first guess and with no search for the electronic state. Of 99 adiabatic ionisation energies and affinities, 88 agree within 0.02 eV (about 0.2% of an ionisation energy, or 1% of an affinity), and 9 differ by over 0.1 eV. In 8 of those Psi4's total energies are the higher, as they would be if it stopped in a higher state. The median difference is 0.3 meV. ", "doubts": ["Some of these results are doubtful; see the notes after them."], "ionisation": {"vertical_ionisation_energy": {"eV": {"ωB97M-V": 8.54, "PBE0-D3(BJ)": 8.27, "r²SCAN-D4": 7.73, "B2GP-PLYP-D3(BJ)": 7.82}, "agreement": "They agree on its sign, and span 0.81 eV (9% of ωB97M-V's).", "of_which_eV": {"spin–orbit": 0.0}}, "adiabatic_ionisation_energy": {"eV": {"ωB97M-V": 8.29, "PBE0-D3(BJ)": 8.05, "r²SCAN-D4": 7.61, "B2GP-PLYP-D3(BJ)": 6.28}, "agreement": "They agree on its sign, and span 2.01 eV (24% of ωB97M-V's).", "of_which_eV": {"zero-point": 0.02, "spin–orbit": 0.0}}, "the_ion's_relaxation_from_the_neutral's_structure_in_ωB97M-V_eV": -0.27, "the_orbital_that_is_emptied_in_ωB97M-V": {"percent_on": {"V 3d": 75, "Cl 3p": 20}, "rms_radius_Å": 1.3, "note": "One of the two states is a broken-symmetry singlet, which can make this orbital too local.", "without_that_electron_it_is_a": "singlet"}}, "attachment": {"vertical_electron_affinity": {"eV": {"ωB97M-V": 2.51, "PBE0-D3(BJ)": 2.26, "r²SCAN-D4": 1.91, "B2GP-PLYP-D3(BJ)": 2.86}, "agreement": "They agree on its sign, and span 0.95 eV (38% of ωB97M-V's).", "of_which_eV": {"spin–orbit": 0.0}}, "adiabatic_electron_affinity": {"eV": {"ωB97M-V": 3.07, "PBE0-D3(BJ)": 2.78, "r²SCAN-D4": 2.44, "B2GP-PLYP-D3(BJ)": 3.38}, "agreement": "They agree on its sign, and span 0.94 eV (31% of ωB97M-V's).", "of_which_eV": {"zero-point": 0.06, "spin–orbit": 0.0}}, "anion's_vertical_detachment_energy": {"eV": {"ωB97M-V": 3.41, "PBE0-D3(BJ)": 3.11, "r²SCAN-D4": 2.7, "B2GP-PLYP-D3(BJ)": 3.71}, "agreement": "They agree on its sign, and span 1.01 eV (30% of ωB97M-V's).", "of_which_eV": {"spin–orbit": 0.0}}, "the_ion's_relaxation_from_the_neutral's_structure_in_ωB97M-V_eV": -0.5, "the_extra_electron's_orbital_in_the_relaxed_anion_in_ωB97M-V": {"percent_on": {"V 3d": 57, "N 2p": 22, "Cl 3p": 14}, "rms_radius_Å": 1.6, "without_that_electron_it_is_a": "doublet"}}, "breaking": {"a_threshold_is": "The least energy that an electron has to bring, for two parts at rest in their lowest forms. An ion can appear later than that, since no barrier or rate of breaking is calculated, and attachment happens only at the molecule's resonances, which aren't calculated either. A negative threshold means that the step gives out energy. To break a bond into neutrals or an ion pair, an electron usually has to excite the molecule first, which can take several eV more than the energy given. Only the breaks that are listed were calculated, and another, such as one within a ligand or the loss of H2 or HX, may need less.", "breaks": [{"parts": [{"species": "VCl2(NiPr2)", "name": "dichloro(diisopropylamido)vanadium", "spins": {"VCl2(NiPr2)": "triplet", "VCl2(NiPr2)⁺": "doublet", "VCl2(NiPr2)⁻": "quartet"}, "in_ωB97M-V_eV": {"adiabatic ionisation energy": 7.89, "adiabatic electron affinity": 1.81}, "notes": ["VCl2(NiPr2) has 1 further V–C contact at a bonding distance (2.59 Å)."]}, {"species": "Cl", "name": "chlorine atom", "spins": {"Cl": "doublet", "Cl⁺": "triplet", "Cl⁻": "singlet"}, "in_ωB97M-V_eV": {"adiabatic ionisation energy": 12.99, "adiabatic electron affinity": 3.59}}], "thresholds": [{"bond dissociation energy at 0 K": "VCl3(NiPr2) → VCl2(NiPr2) + Cl", "eV": {"ωB97M-V": 3.09, "PBE0-D3(BJ)": 3.28, "r²SCAN-D4": 3.69, "B2GP-PLYP-D3(BJ)": 2.69}, "agreement": "They agree on its sign, and span 1.00 eV (32% of ωB97M-V's).", "of_which_eV": {"zero-point": -0.08, "spin–orbit": -0.04}}, {"dissociative ionisation": "e⁻ + VCl3(NiPr2) → VCl2(NiPr2)⁺ + Cl + 2 e⁻", "eV": {"ωB97M-V": 10.98, "PBE0-D3(BJ)": 10.9, "r²SCAN-D4": 10.97, "B2GP-PLYP-D3(BJ)": 11.11}, "agreement": "They agree on its sign, and span 0.21 eV (2% of ωB97M-V's).", "of_which_eV": {"zero-point": -0.06, "spin–orbit": -0.04}, "dissociation_energy_of_VCl3(NiPr2)⁺_into_these_in_ωB97M-V_eV": 2.69}, {"dissociative ionisation": "e⁻ + VCl3(NiPr2) → VCl2(NiPr2) + Cl⁺ + 2 e⁻", "eV": {"ωB97M-V": 16.08, "PBE0-D3(BJ)": 16.25, "r²SCAN-D4": 16.72, "B2GP-PLYP-D3(BJ)": 15.58}, "agreement": "They agree on its sign, and span 1.14 eV (7% of ωB97M-V's).", "of_which_eV": {"zero-point": -0.08, "spin–orbit": -0.01}, "dissociation_energy_of_VCl3(NiPr2)⁺_into_these_in_ωB97M-V_eV": 7.79}, {"dissociative attachment": "e⁻ + VCl3(NiPr2) → VCl2(NiPr2)⁻ + Cl", "eV": {"ωB97M-V": 1.28, "PBE0-D3(BJ)": 1.58, "r²SCAN-D4": 2.19, "B2GP-PLYP-D3(BJ)": 1.09}, "agreement": "They agree on its sign, and span 1.10 eV (86% of ωB97M-V's).", "of_which_eV": {"zero-point": -0.13, "spin–orbit": -0.04}, "dissociation_energy_of_VCl3(NiPr2)⁻_into_these_in_ωB97M-V_eV": 4.36}, {"dissociative attachment": "e⁻ + VCl3(NiPr2) → VCl2(NiPr2) + Cl⁻", "eV": {"ωB97M-V": -0.49, "PBE0-D3(BJ)": -0.24, "r²SCAN-D4": 0.12, "B2GP-PLYP-D3(BJ)": -0.82}, "agreement": "They disagree on its sign, and span 0.94 eV (192% of ωB97M-V's).", "of_which_eV": {"zero-point": -0.08, "spin–orbit": 0.0}, "dissociation_energy_of_VCl3(NiPr2)⁻_into_these_in_ωB97M-V_eV": 2.58}, {"ion pair": "e⁻ + VCl3(NiPr2) → VCl2(NiPr2)⁺ + Cl⁻ + e⁻", "eV": {"ωB97M-V": 7.4, "PBE0-D3(BJ)": 7.38, "r²SCAN-D4": 7.4, "B2GP-PLYP-D3(BJ)": 7.6}, "agreement": "They agree on its sign, and span 0.22 eV (3% of ωB97M-V's).", "of_which_eV": {"zero-point": -0.06, "spin–orbit": 0.0}}]}, {"parts": [{"species": "VCl3", "name": "vanadium trichloride", "spins": {"VCl3": "triplet"}, "notes": ["Its ions weren't calculated here."]}, {"species": "NiPr2", "name": "diisopropylaminyl radical", "spins": {"NiPr2": "doublet", "NiPr2⁺": "singlet", "NiPr2⁻": "singlet"}, "in_ωB97M-V_eV": {"adiabatic ionisation energy, to NiPr2⁺ (rearranged)": 4.59, "adiabatic electron affinity": 0.74}, "notes": ["NiPr2⁺ has 1 stretched or broken C–H bond (1.97 Å) and 1 new N–H contact at a bonding distance (1.02 Å).", "In the search's def2-SVP, the lowest form with the neutral's bonds is a triplet 3.8 eV higher, which may not be a minimum."]}], "thresholds": [{"bond dissociation energy at 0 K": "VCl3(NiPr2) → VCl3 + NiPr2", "eV": {"ωB97M-V": 2.64, "PBE0-D3(BJ)": 2.75, "r²SCAN-D4": 2.98, "B2GP-PLYP-D3(BJ)": 2.38}, "agreement": "They agree on its sign, and span 0.60 eV (23% of ωB97M-V's).", "of_which_eV": {"zero-point": -0.13, "spin–orbit": 0.0}}, {"dissociative ionisation": "e⁻ + VCl3(NiPr2) → VCl3 + NiPr2⁺ (rearranged) + 2 e⁻", "eV": {"ωB97M-V": 7.23, "PBE0-D3(BJ)": 7.39, "r²SCAN-D4": 7.73, "B2GP-PLYP-D3(BJ)": 6.96}, "agreement": "They agree on its sign, and span 0.77 eV (11% of ωB97M-V's).", "of_which_eV": {"zero-point": -0.04, "spin–orbit": 0.0}, "dissociation_energy_of_VCl3(NiPr2)⁺_into_these_in_ωB97M-V_eV": -1.06}, {"dissociative attachment": "e⁻ + VCl3(NiPr2) → VCl3 + NiPr2⁻", "eV": {"ωB97M-V": 1.9, "PBE0-D3(BJ)": 2.11, "r²SCAN-D4": 2.33, "B2GP-PLYP-D3(BJ)": 1.64}, "agreement": "They agree on its sign, and span 0.69 eV (36% of ωB97M-V's).", "of_which_eV": {"zero-point": -0.23, "spin–orbit": 0.0}, "dissociation_energy_of_VCl3(NiPr2)⁻_into_these_in_ωB97M-V_eV": 4.98}]}], "notes": ["Some or all of the channels that give an ion of VCl3 are missing here, and they may need much less than those given.", "In ωB97M-V the form found of VCl3(NiPr2)⁺ lies 1.06 eV above VCl3 and NiPr2⁺ (rearranged), so it's at best metastable, and a loose complex of those would be lower."]}, "structures": [{"species": "VCl3(NiPr2)", "spin": "doublet", "⟨S²⟩_in_ωB97M-V": 0.8, "in_ωB97X-D3(BJ)": {"parts": [{"part": "V", "count": 1, "Hirshfeld_charge_e": 0.34, "Hirshfeld_spin": 1.07}, {"part": "Cl", "count": 2, "distances_Å": {"V–Cl": 2.177}, "Hirshfeld_charge_e": -0.18, "Hirshfeld_spin": 0.02}, {"part": "Cl", "count": 1, "distances_Å": {"V–Cl": 2.156}, "Hirshfeld_charge_e": -0.14, "Hirshfeld_spin": 0.03}, {"part": "NiPr2", "count": 1, "distances_Å": {"V–N": 1.765}, "Hirshfeld_charge_e": 0.16, "Hirshfeld_spin": -0.14}], "angles_degrees": {"Cl–V–Cl": [108, 116], "Cl–V–N": [106, 113]}, "zero_point_energy_eV": 5.479, "atoms_Å": "V 0.000 0.000 0.000; Cl -0.413 -2.122 -0.256; Cl -1.457 1.094 -1.154; Cl 1.975 0.685 -0.606; C -0.817 2.630 2.128; C -1.011 1.164 2.515; C -2.458 0.695 2.363; N -0.107 0.304 1.735; C 0.920 -0.477 2.455; C 1.923 0.445 3.146; C 0.275 -1.504 3.384; H -1.439 3.274 2.768; H -1.110 2.798 1.081; H 0.234 2.931 2.246; H -0.722 1.048 3.572; H -2.558 -0.363 2.646; H -2.797 0.809 1.323; H -3.118 1.294 3.010; H 1.474 -1.040 1.681; H 2.730 -0.152 3.596; H 2.370 1.140 2.420; H 1.448 1.028 3.950; H 1.052 -2.136 3.839; H -0.414 -2.151 2.822; H -0.281 -1.016 4.200"}}, {"species": "VCl3(NiPr2)⁺", "spin": "singlet", "spins_relaxed": ["singlet", "triplet"], "electronic_energies_of_other_low_spins_over_this_one_eV": {"triplet": {"ωB97M-V": 0.42, "PBE0-D3(BJ)": 0.48, "r²SCAN-D4": 0.8, "B2GP-PLYP-D3(BJ)": 1.56}}, "starts_relaxed": {"by the learned potential": 56, "by DFT": 4}, "in_ωB97X-D3(BJ)": {"parts": [{"part": "V", "count": 1, "Hirshfeld_charge_e": 0.43}, {"part": "Cl", "count": 2, "distances_Å": {"V–Cl": 2.1}, "Hirshfeld_charge_e": 0.0}, {"part": "Cl", "count": 1, "distances_Å": {"V–Cl": 2.064}, "Hirshfeld_charge_e": 0.07}, {"part": "NiPr2", "count": 1, "distances_Å": {"V–N": 1.712}, "Hirshfeld_charge_e": 0.49}], "angles_degrees": {"Cl–V–Cl": [109, 111], "Cl–V–N": [108, 110]}, "zero_point_energy_eV": 5.496, "atoms_Å": "V 0.000 0.000 0.000; Cl -0.304 -2.057 -0.291; Cl -1.403 1.056 -1.085; Cl 1.926 0.575 -0.609; C -0.868 2.674 2.084; C -1.078 1.209 2.458; C -2.520 0.728 2.316; N -0.160 0.336 1.671; C 0.885 -0.462 2.395; C 1.870 0.481 3.080; C 0.212 -1.479 3.312; H -1.458 3.302 2.768; H -1.206 2.883 1.059; H 0.188 2.964 2.179; H -0.759 1.063 3.500; H -2.613 -0.338 2.571; H -2.902 0.886 1.298; H -3.154 1.302 3.007; H 1.441 -1.024 1.622; H 2.682 -0.116 3.520; H 2.315 1.186 2.362; H 1.391 1.047 3.892; H 0.987 -2.119 3.758; H -0.483 -2.123 2.753; H -0.332 -0.988 4.132"}}, {"species": "VCl3(NiPr2)⁻", "spin": "triplet", "⟨S²⟩_in_ωB97M-V": 2.01, "spins_relaxed": ["singlet", "triplet"], "electronic_energies_of_other_low_spins_over_this_one_eV": {"singlet": {"ωB97M-V": 0.51, "PBE0-D3(BJ)": 0.52, "r²SCAN-D4": 0.6, "B2GP-PLYP-D3(BJ)": 0.56, "note": "This is a mixture of spins (⟨S²⟩ is 0.99 in ωB97M-V), so the pure singlet's gap may differ much. It's probably about twice as large."}}, "starts_relaxed": {"by the learned potential": 32, "by DFT": 3}, "in_ωB97X-D3(BJ)": {"parts": [{"part": "V", "count": 1, "Hirshfeld_charge_e": 0.26, "Hirshfeld_spin": 1.82}, {"part": "Cl", "count": 3, "distances_Å": {"V–Cl": 2.285}, "Hirshfeld_charge_e": -0.34, "Hirshfeld_spin": 0.04}, {"part": "NiPr2", "count": 1, "distances_Å": {"V–N": 1.846}, "Hirshfeld_charge_e": -0.26, "Hirshfeld_spin": 0.02}], "angles_degrees": {"Cl–V–Cl": [107, 116], "Cl–V–N": [108, 110]}, "zero_point_energy_eV": 5.418, "atoms_Å": "V 0.000 0.000 0.000; Cl -0.441 -2.209 -0.382; Cl -1.595 1.193 -1.134; Cl 2.029 0.752 -0.733; C -0.902 2.697 2.182; C -1.078 1.224 2.568; C -2.536 0.773 2.420; N -0.183 0.369 1.799; C 0.831 -0.396 2.519; C 1.858 0.501 3.219; C 0.219 -1.444 3.456; H -1.555 3.349 2.789; H -1.155 2.837 1.120; H 0.143 3.010 2.328; H -0.809 1.127 3.637; H -2.646 -0.276 2.735; H -2.844 0.847 1.366; H -3.210 1.400 3.031; H 1.392 -0.963 1.746; H 2.655 -0.101 3.688; H 2.316 1.180 2.485; H 1.384 1.107 4.010; H 1.003 -2.060 3.928; H -0.450 -2.105 2.883; H -0.364 -0.966 4.261"}}], "notes_on_the_results": {"doubts": ["The double hybrid lies 1.34 eV outside the other functionals' range for the adiabatic ionisation energy. Either side may be wrong, as where one determinant describes a species badly.", "In the reference determinant of B2GP-PLYP-D3(BJ), VCl3(NiPr2) is a mixture of spins (⟨S²⟩ is 1.44, against 0.75 for a pure doublet), which makes B2GP-PLYP-D3(BJ) less sure.", "The methods disagree on the spin of VCl2(NiPr2)⁺: the quartet is lower in B2GP-PLYP-D3(BJ), by up to 0.03 eV. The relaxed VCl2(NiPr2)⁺ is taken as the doublet in every method.", "In the reference determinant of B2GP-PLYP-D3(BJ), VCl2(NiPr2)⁺ is a mixture of spins (⟨S²⟩ is 1.53, against 0.75 for a pure doublet), which makes B2GP-PLYP-D3(BJ) less sure.", "In B2GP-PLYP-D3(BJ), VCl2(NiPr2)⁺ slid away from the electronic state that it started in.", "In ωB97M-V, VCl3(NiPr2)⁺ at the neutral's structure is a mixture of spins (⟨S²⟩ is 0.18, against 0.00 for a pure singlet), and no energy is corrected for that.", "In ωB97M-V, VCl3(NiPr2) at the anion's structure is a mixture of spins (⟨S²⟩ is 1.03, against 0.75 for a pure doublet), and no energy is corrected for that."]}, "run_times": ["ωB97X-D3(BJ) relaxations of a neutral species, with its vibrations, and its single points in four functionals and with spin–orbit coupling, and its ions at that structure, its Hartree–Fock orbitals and its dipole in small fields, in PySCF, 2 runs (24 to 25 atoms): 3,767 to 4,237 s each on 16 vCPUs (AMD EPYC, Intel Xeon).", "search over the ions' shapes, conformers and spins, with the learned potential OrbMol-v2, 3 runs (21 to 25 atoms): 161 to 314 s each on 4 vCPUs (AMD EPYC).", "ωB97X-D3(BJ) relaxations of a cation, with its vibrations, and its single points in four functionals and with spin–orbit coupling, in PySCF, 2 runs (24 to 25 atoms): 2,855 to 3,511 s each on 16 vCPUs (AMD EPYC, Intel Xeon).", "ωB97X-D3(BJ) relaxations of an anion, with its vibrations, and its single points in four functionals and with spin–orbit coupling, in PySCF, 2 runs (24 to 25 atoms): 3,484 to 4,133 s each on 16 vCPUs (AMD EPYC).", "search over shapes, conformers and spins, with the learned potential OrbMol-v2 (24 atoms): 108 s on 4 vCPUs (AMD EPYC).", "ωB97X-D3(BJ) relaxations of a neutral species, with its vibrations, and its single points in four functionals and with spin–orbit coupling, and its ions at that structure, its Hartree–Fock orbitals and its dipole in small fields, in PySCF (1 atoms): 20 s on 4 vCPUs (AMD EPYC).", "ωB97X-D3(BJ) relaxations of a cation, with its vibrations, and its single points in four functionals and with spin–orbit coupling, in PySCF (1 atoms): 14 s on 4 vCPUs (AMD EPYC).", "ωB97X-D3(BJ) relaxations of an anion, with its vibrations, and its single points in four functionals and with spin–orbit coupling, in PySCF (1 atoms): 13 s on 4 vCPUs (AMD EPYC).", "ωB97X-D3(BJ) relaxations of a neutral species, with its vibrations, and its single points in four functionals and with spin–orbit coupling, in PySCF (4 atoms): 409 s on 4 vCPUs (Intel Xeon).", "ωB97X-D3(BJ) relaxations of a neutral species, with its vibrations, and its single points in four functionals and with spin–orbit coupling, and its ions at that structure, its Hartree–Fock orbitals and its dipole in small fields, in PySCF (21 atoms): 1,342 s on 8 vCPUs (AMD EPYC).", "ωB97X-D3(BJ) relaxations of a cation, with its vibrations, and its single points in four functionals and with spin–orbit coupling, in PySCF (21 atoms): 975 s on 8 vCPUs (Intel Xeon).", "ωB97X-D3(BJ) relaxations of an anion, with its vibrations, and its single points in four functionals and with spin–orbit coupling, in PySCF (21 atoms): 511 s on 8 vCPUs (AMD EPYC).", "a repeat of two charges' ωB97M-V single points, for the orbital between them, in PySCF (25 atoms): 376 s on 16 vCPUs (AMD EPYC)."]}